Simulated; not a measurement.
{"formula": "Er2O2Se", "space_group": "P-3m1", "property": "Seebeck coefficient against doping and temperature", "of": {"carriers": "holes"}, "method": {"name": "Boltzmann equation at a constant relaxation time, on HSE06's bands without spin–orbit coupling, as our own script fitted them to its levels and r²SCAN's", "program": "Our DFT code and BoltzTraP2 26.3.1", "known_error": "In our only tests with gaps over 1 eV in r²SCAN, on three oxides and TiCoSb, whose gaps reach 2.2 eV, it fell short of all 14 measured coefficients, typically by a third. Those tests were with spin–orbit coupling."}, "notes": ["BoltzTraP2 interpolated the bands from 201 k-points that symmetry leaves distinct, and misses further points near the edges by about 1 meV.", "Each mass is that of one parabolic band with as many holes and the same conductivity or Seebeck coefficient.", "While one sign of carrier conducts, the coefficient depends on how the relaxation time changes with energy, and not on its length. The second set of values has scattering in proportion to the density of states, which in doped crystals missed measurements by more, nearly always falling short, and sometimes had the wrong sign.", "The highest power factor is sought among the dopings of 10¹⁷ to 10²¹ per cm³ that give the coefficient the carriers' own sign, and leave the Fermi level within 0.5 eV of the gap.", "Doping only moves the Fermi level in the static crystal's bands, which is crude at 10²¹ per cm³. Phonon drag and polarons are left out, and whether the crystal can be so doped or so heated isn't calculated.", "The remaining notes are on the crystal's structure and ground state.", "Er is calculated as trivalent, with its 4f electrons held in the core, so their moment and levels are left out. Its PAW file is pslibrary's, regenerated with an added f projector that was set by agreement with VASP.", "The gap in r²SCAN is usually too narrow, but the 4f levels that are left out, above all Pr's and Tb's, can really lie inside a wide gap, and make the real one narrower still."], "caution": "Some of these results are doubtful; see the notes after them.", "values": {"net_doping_per_cm3": [1e+18, 1e+19, 1e+20, 1e+21], "seebeck_coefficient_microvolt_per_K": {"300 K": [572, 375, 186, 44], "600 K": [653, 455, 260, 84], "900 K": [696, 498, 300, 114]}, "seebeck_coefficient_with_scattering_by_density_of_states_microvolt_per_K": {"300 K": [524, 327, 144, 38], "600 K": [616, 418, 226, 71], "900 K": [666, 468, 273, 98]}, "seebeck_coefficient_by_axis_microvolt_per_K": {"a": {"300 K": [574, 376, 187, 45], "600 K": [655, 457, 261, 85], "900 K": [697, 499, 302, 115]}, "c": {"300 K": [547, 349, 158, 27], "600 K": [617, 419, 223, 60], "900 K": [660, 462, 265, 90]}}, "conductivity_over_relaxation_time_1e18_per_ohm_m_s": {"300 K": [0.041, 0.41, 4.1, 34], "600 K": [0.038, 0.38, 3.8, 33], "900 K": [0.036, 0.36, 3.5, 32]}, "conductivity_over_relaxation_time_by_axis_1e18_per_ohm_m_s": {"a": {"300 K": [0.059, 0.59, 5.8, 50], "600 K": [0.055, 0.55, 5.5, 49], "900 K": [0.052, 0.52, 5.2, 47]}, "c": {"300 K": [0.0062, 0.062, 0.56, 2.6], "600 K": [0.0045, 0.044, 0.41, 2.5], "900 K": [0.0035, 0.035, 0.33, 2.3]}}, "fermi_level_below_the_valence_band_top_eV": {"300 K": [-0.11, -0.05, 0.02, 0.19], "600 K": [-0.27, -0.15, -0.02, 0.18], "900 K": [-0.45, -0.27, -0.09, 0.17]}, "conductivity_mass_in_electron_masses": {"300 K": [0.68, 0.68, 0.69, 0.82], "600 K": [0.73, 0.73, 0.74, 0.84], "900 K": [0.79, 0.79, 0.79, 0.88]}, "seebeck_mass_in_electron_masses": {"300 K": [1.8, 1.8, 1.8, 1.5], "600 K": [1.7, 1.7, 1.7, 1.5], "900 K": [1.6, 1.6, 1.6, 1.4]}, "highest_power_factor_over_relaxation_time_1e10_W_per_m_K2_s": {"300 K": 15, "600 K": 32, "900 K": 47}, "doping_at_that_power_factor_per_cm3": {"300 K": 2e+20, "600 K": 3e+20, "900 K": 5e+20}, "seebeck_coefficient_at_that_power_factor_microvolt_per_K": {"300 K": 144, "600 K": 164, "900 K": 167}, "gap_of_these_bands_eV": 3.14}, "structure": {"cell": {"a": 3.779, "c": 6.724}, "sites": [["Er", "2d", "1/3", "2/3", 0.2918], ["O", "2d", "1/3", "2/3", 0.6253], ["Se", "1a", 0, 0, 0]], "relaxed_in": "r²SCAN", "starting_structure": "a measured one from the Crystallography Open Database"}, "ground_state": {"method": "r²SCAN", "program": "our DFT code", "energy_above_hull_meV_per_atom": 0, "magnetic_order_without_4f_moments": "none"}, "notes_on_the_results": {"notes": ["The bands are r²SCAN's, corrected by a fit to HSE06's own levels at 60 k-points. Near the edges the fit misses a point that is left out of it by about 2 meV, on average.", "The bands have a gap of 3.14 eV, against a gap of 2.55 eV in r²SCAN. The 4f electrons of Er are held in the core. That leaves out their moments, which would scatter the carriers, and their levels, which may lie in the gap and trap them.", "Within 0.3 eV of their top, the valence bands have maxima at A (one valley, shared by 2 bands). Valleys with a barrier of under 15 meV between them count as one.", "These bands leave out spin–orbit coupling, which our DFT code can't give with the PAW files that we made to hold 4f in the core. It would change the coefficient wherever it splits or moves a band's edge, and may well split the holes', which several bands share. In VASP's r²SCAN, the bands have a gap of 2.38 eV with it, and a gap of 2.55 eV without.", "The values without an axis are for grains of all orientations side by side. It can conduct under 5% as well along c as it does at best, so the coefficient there is of little use.", "The remaining notes are on the crystal's structure and ground state.", "An estimate puts this formula's other structure higher. It rests on a stored DFT result in VASP's r²SCAN, shifted by a fit to the scale of our DFT code's r²SCAN. Only the shift depends on a structure that a learned potential relaxed."]}, "run_times": {"this_property": ["Our DFT code, r²SCAN single point with band energies, 6 runs (5 atoms, 144 k-points): from 5 s (bands at 4 k-points) to 10 s (bands at 100 k-points) on 4 vCPUs (Intel Xeon), summing to 48 s.", "Gaussian-process model of a hybrid's correction to the bands, 3 runs: 1 s each on 4 vCPUs (AMD EPYC), summing to 3 s.", "Our DFT code, HSE06 single point with band energies, 2 runs (5 atoms, 75 k-points, light settings): 89 s (bands at 28 k-points) and 1.8 min (bands at 20 k-points) on 16 vCPUs (Intel Xeon).", "BoltzTraP2, band interpolation and Boltzmann transport (5 atoms, 3 bands, 201 irreducible k-points): 5 s on 4 vCPUs (AMD EPYC).", "BoltzTraP2, band interpolation and search for valleys (5 atoms, 3 bands, 201 irreducible k-points): 3 s on 4 vCPUs (AMD EPYC).", "Together these used 56 vCPU-minutes."]}}